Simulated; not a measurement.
{"formula": "Tl3AsCl6", "space_group": "P2_1/c", "property": "Bader charges", "method": {"name": "r²SCAN+rVV10, with Bader's analysis of the density", "program": "our DFT code", "known_error": "In our tests on over 100 crystals, our DFT code's and VASP's mean charges of an element differed by 0.01 e in the median, and by about 0.3 e at most, in perchlorates, where our DFT code's match a calculation with all the electrons."}, "notes": ["A Bader charge is not an oxidation state: in a salt it's usually smaller, and in an alloy it also counts how the atoms share the space.", "Our own script averages the atoms' charges, and gives any maximum of the density on a bond between two like atoms of a non-metal or metalloid to those atoms.", "The values leave out spin–orbit coupling.", "The remaining notes are on the crystal's structure and ground state.", "Without spin–orbit coupling, the gap in r²SCAN+rVV10 of a halide of Tl or Pb is typically about 10% too narrow.", "With spin–orbit coupling a gap in r²SCAN+rVV10 is usually too narrow, so it needn't be nearer the real one than the gap without."], "caution": "The crystal's structure or ground state is in some doubt; see the notes after the results.", "values": {"mean_charges_e": {"Tl": 0.76, "As": 1.36, "Cl": -0.61}, "mean_basin_volumes_Å3": {"Tl": 30.5, "As": 14.0, "Cl": 30.4}}, "structure": {"cell": {"a": 6.837, "b": 8.116, "c": 12.054, "beta": 120.29}, "sites": [["Tl", "2a", 0, 0, 0], ["Tl", "4e", 0.1999, 0.0882, 0.7507], ["As", "2d", 0.5, 0, 0.5], ["Cl", "4e", 0.1524, 0.1524, 0.4617], ["Cl", "4e", 0.2929, 0.7305, 0.4352], ["Cl", "4e", 0.3987, 0.0519, 0.2728]], "relaxed_in": "r²SCAN+rVV10", "starting_structure": "a calculated one from the Alexandria database"}, "ground_state": {"method": "r²SCAN+rVV10", "program": "our DFT code", "energy_above_hull_meV_per_atom": 34, "magnetic_order": "none"}, "notes_on_the_results": {"notes": ["The remaining notes are on the crystal's structure and ground state.", "Another structure of this formula, one built by analogy with a form of Tl₃BiCl₆, in space group P4_2/m, lies 31 meV per atom below the crystal."]}, "run_times": {"this_property": ["Our DFT code, r²SCAN+rVV10 single point with Bader charges (20 atoms, 72 k-points): 10 s on 16 vCPUs (AMD EPYC)."]}}